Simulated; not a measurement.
{"formula": "BaCaZnAs2", "space_group": "Cmc2_1", "property": "refractive index and optical absorption", "method": {"name": "r²SCAN+rVV10 by independent particles, moved to HSE06's gap, without excitons, local fields, phonons or spin–orbit coupling", "program": "dft", "known_error": "In our tests on 54 crystals with direct gaps over 1.2 eV, it missed the refractive index measured below the gap by 3% on average, while Abbe numbers were about a quarter too high, and absorption near the edge was often only half the measured."}, "notes": ["The onsets share the error of HSE06's gap. In our tests on 150 semiconductors to which it gave 1 to 4 eV, HSE06 missed the measured gap by 0.3 eV on average, and was up to about 1 eV too narrow in ionic ones.", "Coordinates of k are in the reciprocal axes of the conventional cell."], "caution": "Some of these results are doubtful; see the notes after them.", "values": {"refractive_index_at_long_wavelengths": 3.08, "electronic_permittivity": 9.51, "refractive_index_at_589_nm": 3.69, "refractive_index_at_589_nm_by_polarisation": {"along a": 3.77, "along b": 3.81, "along c": 3.49}, "birefringence_at_long_wavelengths": 0.081, "birefringence_at_589_nm": 0.323, "abbe_number": null, "onset_of_direct_absorption_at_1_per_μm_eV": 1.32, "onset_above_band_gap_eV": 0.27, "onset_of_direct_absorption_at_10_per_μm_eV": 2.34, "direct_absorption_at_589_nm_per_μm": 7.0, "efficiency_of_an_ideal_solar_cell_0.5_μm_thick_by_direct_absorption_percent": 23.3}, "structure": {"cell": {"a": 4.327, "b": 17.239, "c": 7.05}, "sites": [["Ba", "4a", 0, 0.2016, 0], ["Ca", "4a", 0, 0.023, 0.2969], ["Zn", "4a", 0, 0.4111, 0.1373], ["As", "4a", 0, 0.1578, 0.5457], ["As", "4a", 0, 0.4442, 0.5086]], "relaxed_in": "r²SCAN+rVV10", "starting_structure": "a guess, made by putting other elements into another crystal's structure, and relaxing or resizing it with learned potentials"}, "ground_state": {"method": "r²SCAN+rVV10", "program": "dft", "energy_above_hull_meV_per_atom": 0, "magnetic_order": "none"}, "notes_on_the_results": {"notes": ["Every transition is moved up by 0.29 eV, which makes the least direct gap 1.22 eV, as in HSE06. The band gap in HSE06 is 1.05 eV, and without phonons nothing is absorbed between the two.", "The transition across r²SCAN+rVV10's least direct gap, at the zone-boundary point k = (0, 1, 0), is weak: its Kane energy 2|p|²/m is 0.21 eV, as a mean over polarisations (0.00 along a, 0.00 along b and 0.62 along c). The first transition at that point whose mean Kane energy is 1 eV or more lies 1.31 eV higher.", "Some polarisation reaches 1 per μm at 1.26 eV, and at 1.83 eV all of them do, a spread of 0.57 eV. By axis, it is first reached at 1.83 eV along a, 1.56 eV along b and 1.26 eV along c.", "Up to 8 eV, the mean ε₂, smoothed, has a peak of 14 at 4.2 eV.", "Light of 589 nm lies above the direct gap, so the index there is the real part of a complex one, which we haven't tested and which can change fast with the wavelength. The mean index rises by 0.4484 from 656 to 486 nm, for an Abbe number of 6.0, which doesn't count, since the crystal absorbs at or near those wavelengths.", "Sunlight (AM1.5G) offers 45.8 mA/cm² above the band gap of 1.05 eV, of which a film 500 nm thick on a mirror, with no reflection at its front, absorbs 33.9 by direct transitions. With only the radiative loss of a perfect absorber with that gap, a film's efficiency would be 23.3%.", "Spin–orbit coupling, which is left out, narrows the band gap by 0.07 eV, and may move the onsets by as much.", "The remaining notes are on the crystal's structure and ground state.", "At its size, the gap in r²SCAN+rVV10 is typically 20 to 40% too narrow, by our tests, and can be under half the real one."]}, "run_times": {"this_property": ["HSE06 single point (10 atoms, 80 k-points): 32 s on 16 vCPUs (AMD EPYC).", "r²SCAN+rVV10 single point with independent-particle optics, 2 runs (10 atoms, 120 k-points): 58 s (1 k-point for the optics, 36 empty bands) and 11 min (68 empty bands) on 4 vCPUs (AMD EPYC).", "Together these used 55 vCPU-minutes."]}}